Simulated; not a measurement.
{"formula": "Ca2ScSe3", "space_group": "Fddd", "property": "Bader charges", "method": {"name": "r²SCAN, with Bader's analysis of the density", "program": "our DFT code", "known_error": "In our tests on over 100 crystals, our DFT code's and VASP's mean charges of an element differed by 0.01 e in the median, and by about 0.3 e at most, in perchlorates, where our DFT code's match a calculation with all the electrons."}, "notes": ["A Bader charge is not an oxidation state: in a salt it's usually smaller, and in an alloy it also counts how the atoms share the space.", "Our own script averages the atoms' charges, and gives any maximum of the density on a bond between two like atoms of a non-metal or metalloid to those atoms.", "Electrons between the atoms, as in an electride, count as an atom's unless the density has a maximum there."], "values": {"mean_charges_e": {"Ca": 1.44, "Sc": 1.68, "Se": -1.52}, "mean_basin_volumes_Å3": {"Ca": 13.6, "Sc": 12.0, "Se": 34.5}}, "structure": {"origin_choice": 2, "cell": {"a": 8.15, "b": 11.516, "c": 24.318}, "sites": [["Ca", "16g", 0.125, 0.125, 0.0429], ["Ca", "16g", 0.125, 0.125, 0.3734], ["Sc", "16g", 0.125, 0.125, 0.5414], ["Se", "16e", 0.3899, 0.125, 0.125], ["Se", "32h", 0.1176, 0.3684, 0.711]], "relaxed_in": "r²SCAN", "starting_structure": "a calculated one from the Alexandria database"}, "ground_state": {"method": "r²SCAN", "program": "our DFT code", "energy_above_hull_meV_per_atom": 55, "magnetic_order": "none"}, "run_times": {"this_property": ["Our DFT code, r²SCAN single point with Bader charges (24 atoms, 144 k-points): 39 s on 16 vCPUs (Intel Xeon)."]}}